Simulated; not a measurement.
{"formula": "LiDy2CuO2Se2", "space_group": "P-4m2", "property": "refractive index and optical absorption", "method": {"name": "r²SCAN by independent particles, moved to HSE06's gap, without excitons, local fields, phonons or spin–orbit coupling", "program": "our DFT code", "known_error": "We have no test with 4f electrons held in the core, and in our tests on 54 other crystals with direct gaps over 1.2 eV, it missed the refractive index measured below the gap by 3% on average."}, "notes": ["The 4f electrons of Dy are held in the core, so every transition from or to them is missing, and the real crystal can absorb light below these onsets.", "The onsets share the error of HSE06's gap. In our tests on 80 compounds of Cu or Ag, HSE06 missed the measured gap by 0.35 eV on average, and was usually too narrow.", "The remaining notes are on the crystal's structure and ground state.", "Dy is calculated as trivalent, with its 4f electrons held in the core, so their moment and levels are left out. Its PAW file is pslibrary's, regenerated with an added f projector that was set by agreement with VASP.", "r²SCAN puts Cu's and Ag's filled d levels too high, so such a compound's gap is typically 0.6 to 1.1 eV too narrow, and can close."], "structure": {"cell": {"a": 3.881, "c": 8.712}, "sites": [["Li", "1a", 0, 0, 0], ["Dy", "2g", 0, 0.5, 0.3729], ["Cu", "1b", 0.5, 0.5, 0], ["O", "1c", 0.5, 0.5, 0.5], ["O", "1d", 0, 0, 0.5], ["Se", "2g", 0, 0.5, 0.8213]], "relaxed_in": "r²SCAN", "starting_structure": "a calculated one from the Open Quantum Materials Database"}, "values": {"refractive_index_at_long_wavelengths": 2.43, "electronic_permittivity": 5.9, "refractive_index_at_589_nm": 2.56, "refractive_index_at_589_nm_by_polarisation": {"across c": 2.6, "along c": 2.47}, "birefringence_at_long_wavelengths": 0.095, "birefringence_at_589_nm": 0.128, "abbe_number": 14, "onset_of_direct_absorption_at_1_per_μm_eV": 2.99, "onset_above_band_gap_eV": 0.05, "onset_of_direct_absorption_at_10_per_μm_eV": 3.92, "direct_absorption_at_589_nm_per_μm": 0, "efficiency_of_an_ideal_solar_cell_0.5_μm_thick_by_direct_absorption_percent": 4.6}, "ground_state": {"method": "r²SCAN", "program": "our DFT code", "energy_above_hull_meV_per_atom": 9, "magnetic_order_without_4f_moments": "none"}, "notes_on_the_results": {"notes": ["Every transition is moved up by 0.59 eV, which makes the least direct gap 2.94 eV, as in HSE06. That is also its band gap.", "The transition across r²SCAN's least direct gap, at Γ, is allowed: its Kane energy 2|p|²/m is 2.07 eV, as a mean over polarisations (3.1 across c and 0.00 along c). Several states lie at each end, and the Kane energy is summed over those at one end.", "Some polarisation reaches 1 per μm at 2.98 eV, and at 3.39 eV all of them do, a spread of 0.41 eV. By axis, it is first reached at 2.98 eV across c and 3.39 eV along c.", "Up to 10 eV, the mean ε₂, smoothed by 0.1 eV, has peaks of 7.1 at 5.4 eV, 10 at 6.8 eV and 6.8 at 8.1 eV.", "Sunlight (AM1.5G) offers 2.2 mA/cm² above the band gap of 2.94 eV, of which a film 500 nm thick on a mirror, with no reflection at its front, absorbs 1.9. With only the radiative loss of a perfect absorber with that gap, a film's efficiency would be 4.6%."]}, "run_times": {"this_property": ["Our DFT code, HSE06 single point with band energies (8 atoms, 72 k-points, bands at 3 k-points): 64 s on 16 vCPUs (Intel Xeon).", "Our DFT code, r²SCAN single point with independent-particle optics (8 atoms, 128 k-points, 82 bands, k·p interpolation between the k-points): 49 s on 4 vCPUs (Intel Xeon).", "Our DFT code, r²SCAN single point with independent-particle optics (8 atoms, 128 k-points, 1 k-point for the optics, 23 empty bands): 19 s on 4 vCPUs (Intel Xeon).", "Together these used 22 vCPU-minutes."]}}